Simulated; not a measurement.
{"formula": "SrAuSn3", "space_group": "Cmmm", "property": "optical response and colour of a metal", "method": {"name": "r²SCAN", "program": "dft", "known_error": "In our tests on 21 metals, its reflectance near 633 nm missed the measured one by 4 percentage points in the median, but by 19 to 28 in copper, TiN and AuAl₂, and in an earlier test by 38 in VN."}, "notes": ["The spectrum is that of independent particles, without local fields or spin–orbit coupling. The free electrons' damping isn't calculated, but taken as 0.1 eV. The transitions between bands are smeared by 0.1 eV, and their lifetimes, which would smooth peaks and dips, are left out.", "A reflectance is a flat surface's at normal incidence, and the colour is that of its mirror reflection in daylight. They and ε are means over polarisations. The film is free-standing and has that mean ε, and the sunlight is AM1.5G. The sphere is far smaller than the wavelength, and a value for a range is a mean over photon energy. The dip is the lowest clear local minimum from 390 to 750 nm, and its place is only rough.", "r²SCAN puts the filled d bands of Au too high, so any transitions from them begin too low, in a true metal by some tenths of an eV.", "The lowest plasmon is taken as the first energy at which ε₁ rises through zero with an ε₂ under 2, or under 5 if that zero is sharp. The strongest peak of energy loss can lie far higher. Over 8 eV ε₁ often grazes zero, so the plasmon can be many eV wide, and another zero could have counted. Its energy hasn't been tested against measurement.", "The remaining notes are on the crystal's structure and ground state.", "r²SCAN puts grey tin, the reference for Sn, about 0.1 eV per atom too far below white tin, the metal (against the real difference in Mehl et al., arXiv:2010.07168). So a metal's formation energy can be about 0.1 eV too high for each Sn atom, as our fit to measured intermetallics also finds, with a wide scatter. That changes its energy above the hull only where elemental Sn is a competing phase."], "structure": {"cell": {"a": 4.706, "b": 25.361, "c": 4.723}, "sites": [["Sr", "4i", 0, 0.1679, 0], ["Au", "4j", 0, 0.3851, 0.5], ["Sn", "4i", 0, 0.4433, 0], ["Sn", "4j", 0, 0.0567, 0.5], ["Sn", "4j", 0, 0.2805, 0.5]], "relaxed_in": "r²SCAN", "starting_structure": "a calculated one from the Alexandria database"}, "values": {"unscreened_plasma_energy_of_free_electrons_eV": 4.23, "least_unscreened_plasma_energy_over_polarisations_eV": 2.45, "polarisation_of_plasmon_and_onset": "along a", "lowest_plasmon_eV": 11.96, "interband_onset_eV": null, "reflectance_percent": {"450 nm": 53, "550 nm": 59, "633 nm": 60, "650 nm": 60}, "permittivity_at_633_nm": {"ε1": -3.7, "ε2": 20}, "dip_in_reflectance": {"wavelength_nm": 410, "reflectance_percent": 49}, "interband_ε2": {"0.5 eV": 67, "0.75 eV": 53, "1 eV": 29, "1.25 eV": 22, "1.5 eV": 21, "2 eV": 20, "3 eV": 12, "5 eV": 4.6}, "plasmonic_quality_−ε1/ε2_at_633_nm": 0.18, "colour_CIELAB": {"L*": 81, "a*": 0, "b*": 6, "C*": 6}, "sunlight_absorbed_by_an_opaque_piece_percent": 37, "daylight_through_a_10_nm_film_percent": 25, "width_of_hyperbolic_range_eV": 0.0, "absorption_of_a_small_sphere_in_water_um2_per_um3": {"400 to 700 nm": 19, "700 to 1350 nm": 4.9}, "mean_interband_ε2_from_800_to_2500_nm": 37}, "ground_state": {"method": "r²SCAN", "program": "dft", "energy_above_hull_meV_per_atom": 49, "magnetic_order": "none"}, "notes_on_the_results": {"notes": ["The free electrons' plasma energy is 4.23 eV (5.0 along a, 2.5 along b and 4.8 along c). The plasmon is given for light polarised along a, where the crystal conducts best. With the transitions between bands, the lowest plasmon lies at 11.96 eV, where that polarisation's ε₁ rises through zero and ε₂, with the free electrons' part, is 0.55.", "For light polarised along a, the ε₂ of the transitions between bands is already over 1 at 0.3 eV, the lowest energy that is looked at, so no onset is given. A clear window, in which it stays under 1 just above the plasmon, is looked for only where the plasmon lies under 5 eV.", "At 633 nm, by axis, ε is −9.1 + 19i along a, 5.1 + 28i along b and −7.1 + 14i along c. Depending on the polarisation, it reflects 64% along a, 56% along b and 60% along c, a contrast of 7 points by the unrounded values.", "The absorption of a small sphere of it in water has no strong, clear peak between 0.5 and 5 eV, but rises to 111 μm² per μm³ by 5 eV. The sphere's plasmon needs ε₁ near −3.5 and a small ε₂.", "From 0.57 eV to 2.31 eV, ε₁ is negative for one polarisation and positive for another. But to count as hyperbolic it has to be larger in size than ε₂ in both, and no such range is 0.05 eV wide. Within that stretch it comes nearest at 1.00 eV, where ε is −35 + 38i along a, 17 + 26i along b and −40 + 29i along c."]}, "run_times": {"this_property": ["r²SCAN single point with independent-particle optics (10 atoms, 243 k-points, 159 bands, k·p interpolation between the k-points): 2.7 min on 4 vCPUs (AMD EPYC)."]}}